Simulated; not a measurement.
{"formula": "Ti4GaSbN2", "space_group": "P-6m2", "property": "Bader charges", "method": {"name": "r²SCAN, with Bader's analysis of the density", "program": "our DFT code", "known_error": "In our tests on over 100 crystals, our DFT code's and VASP's mean charges of an element differed by 0.01 e in the median, and by about 0.3 e at most, in perchlorates, where our DFT code's match a calculation with all the electrons."}, "notes": ["A Bader charge is not an oxidation state: in a salt it's usually smaller, and in an alloy it also counts how the atoms share the space.", "Our own script averages the atoms' charges, and gives any maximum of the density on a bond between two like atoms of a non-metal or metalloid to those atoms.", "Electrons between the atoms, as in an electride, count as an atom's unless the density has a maximum there.", "The values leave out spin–orbit coupling."], "caution": "The crystal's structure or ground state is in some doubt; see the notes after the results.", "structure": {"cell": {"a": 3.13, "c": 12.969}, "sites": [["Ti", "2g", 0, 0, 0.331], ["Ti", "2h", "1/3", "2/3", 0.1646], ["Ga", "1a", 0, 0, 0], ["Sb", "1d", "1/3", "2/3", 0.5], ["N", "2i", "2/3", "1/3", 0.2468]], "relaxed_in": "r²SCAN", "starting_structure": "a calculated one from the Open Quantum Materials Database"}, "values": {"mean_charges_e": {"Ti": 1.46, "Ga": -1.01, "Sb": -0.97, "N": -1.94}, "mean_basin_volumes_Å3": {"Ti": 9.8, "Ga": 22.4, "Sb": 24.4, "N": 12.0}}, "ground_state": {"method": "r²SCAN", "program": "our DFT code", "energy_above_hull_meV_per_atom": 118, "magnetic_order": "ferromagnetic", "kind_of_order_is_decided_in_this_method": false}, "notes_on_the_results": {"notes": ["The remaining notes are on the crystal's structure and ground state.", "The magnetic order is undecided, since the lowest states are too close to rank with confidence. DFT often gives a metal weak moments that the real one lacks, so this one's may not be real."]}, "run_times": {"this_property": ["Our DFT code, r²SCAN single point with Bader charges (8 atoms, 1,024 k-points, spin-polarised): 2.2 min on 4 vCPUs (Intel Xeon)."]}}